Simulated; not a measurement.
{"formula": "Zr2Ni21B6", "space_group": "Fm-3m", "property": "orbital make-up of the electronic states", "method": {"name": "r²SCAN, with Löwdin's projections of the states", "program": "our DFT code", "known_error": "In our tests on 61 crystals, our DFT code and VASP agreed within 0.05 eV on a centre and 1 point on a share nine times in ten, but another choice of orbitals often changes a share by 10 to 60% of itself, and typically moves a centre by 0.1 eV, or by 0.3 for an early metal's d and 0.7 for a metal's p."}, "notes": ["Our DFT code projects the states on free atoms' orbitals, made orthogonal by Löwdin's method, and our own script averages over energy, so counts and shares are approximate.", "A shell's centre is the mean energy of the middle 80% of its filled states, over all its element's atoms, and its marks are the means around their 10% and 90% points. Its count includes its share of the bonds, so a formally empty shell has one too.", "Energies are from the Fermi level, and states are counted down to −12 eV, or −17 for Zr 4d and B 2p. A shell may have gaps between its marks, so its centre is a mean and needn't be a level. Weight in a distant band can pull a mark far out, and the centre too.", "Densities of states are of both spins, and are converged to about 5%, except beside narrow peaks and in dips. Those at the Fermi level are averaged over about 0.1 eV, so beside a steep edge they take in its tail.", "The rest of the states lies in shells that aren't named, such as most elements' outer s, or in no orbital, as between the atoms. Most metals' empty p shells aren't projected on, so their neighbours' counts and shares take in part of that weight."], "values": {"filled_shells": {"Zr 4d": {"electrons_per_atom": 3.1, "centre_eV": -3.17, "lower_mark_eV": -5.5, "upper_mark_eV": -1.2}, "Ni 3d": {"electrons_per_atom": 8.8, "centre_eV": -2.2, "lower_mark_eV": -4.2, "upper_mark_eV": -0.6}, "B 2p": {"electrons_per_atom": 2.8, "centre_eV": -4.81, "lower_mark_eV": -6.6, "upper_mark_eV": -2.3}}, "states_at_the_fermi_level_per_eV_per_atom": 0.66, "mean_states_per_eV_per_atom_in_ranges_from_the_fermi_level": {"−1.5 to 0 eV": 1.56, "−0.3 to 0 eV": 0.73, "0 to 0.3 eV": 0.54, "0 to 1.5 eV": 0.36}, "shares_at_the_fermi_level_percent": {"Ni 3d": 78, "B 2p": 8, "Zr 4d": 4, "the rest": 9}, "states_at_the_fermi_level_per_eV_per_atom_of_its_element": {"Zr 4d": 0.42, "Ni 3d": 0.71, "B 2p": 0.26}}, "structure": {"cell": {"a": 10.497}, "sites": [["Zr", "8c", 0.25, 0.25, 0.25], ["Ni", "4a", 0, 0, 0], ["Ni", "32f", 0.386, 0.386, 0.386], ["Ni", "48h", 0, 0.1695, 0.1695], ["B", "24e", 0.2686, 0, 0]], "relaxed_in": "r²SCAN", "starting_structure": "a measured one from the Crystallography Open Database"}, "ground_state": {"method": "r²SCAN", "program": "our DFT code", "energy_above_hull_meV_per_atom": 0, "magnetic_order": "none"}, "notes_on_the_results": {"notes": ["Within 1.5 eV of the Fermi level the density of states, per eV and atom and averaged over about 0.1 eV, is highest (2.60) at −1.25 eV. Within 1.5 eV of the Fermi level it is lowest (0.096) at +1.05 eV."]}, "run_times": {"this_property": ["Our DFT code, r²SCAN single point with density of states (29 atoms, 6×6×6 k-mesh, 11×11×11 k-mesh for the density of states): 34 s on 16 vCPUs (AMD EPYC)."]}}